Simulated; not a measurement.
{"material": "amorphous Ti₃₁Zr₂₈Hf₂₆La₁₅ oxide", "family": "amorphous high-κ oxides", "design": {"base": "Hf", "second": "La", "second_percent": 15, "third": "Zr", "third_percent": 28, "fourth": "Ti", "fourth_percent": 31, "nitrogen": 0}, "nominal_atomic_percent": {"Hf": 8.89, "La": 5.13, "O": 65.81, "Ti": 10.6, "Zr": 9.57}, "method": "One cell of this glass, which learned potentials quenched from the melt and DFT then relaxed. One cell's values scatter about the glass's. Springs kept the hot anions from pairing. So fast a quench leaves more disorder than a real glass has, and the composition may really crystallise or unmix. VASP then calculated the cells in r²SCAN+rVV10 at one k-point, without spin. A cell counts as relaxed if no force is over 0.15 eV/Å. A learned potential proposes how the ions follow a strain or a field, and directions in which it slides are pinned. That can leave one cell's modulus a fifth too high. The moduli are Voigt's averages, an upper bound. Neighbours are counted within 1.32 times the cation's usual distance to its three nearest anions, and their means are over the cations. The mean bond length averages each kind of bond's median. The formation energy is from the elements' crystals and molecules, whose runs had their own cutoff and k-meshes, with no correction. The electrons' responses are plain r²SCAN's. The spectrum is of independent electrons on a finer mesh, with the empty bands raised by HSE06's shift. Tauc's line is fitted where α is 30,000 to 200,000 per cm, and no gap is given where it ends well below the cells' lowest transitions. The index is at 633 nm, from ε∞ in a finite field, with that spectrum's dispersion.", "check_against_measurements": {"summary": "Against measurements on dense films and bulk glasses of oxides and oxynitrides, this method's mean error, and its root-mean-square error in a change, were: density 1% low and 5% (45 cases); Young's modulus 18% low and 21% (29 cases); index 1% high and 3% (34 cases); dielectric constant κ 3% low and 37% (76 cases); Tauc gap 13% low and 23% (31 cases, and 1 with no value). Over amorphous materials of all sorts, they were 1% high and 2% for 50 bond lengths, and 1% high and 13% for 53 coordination numbers. No formation energy or thermal conductivity was compared.", "properties": {"density": {"bar": "met", "least_change_taken_as_resolved": "12%"}, "Young's modulus": {"bar": "missed, with an error in a change of 21% (23% among films), against a bar of 11% and 64% for predicting no change", "least_change_taken_as_resolved": "26%"}, "refractive index": {"bar": "missed, with an error in a change of 4.1% among films, against a bar of 3.5% and 19% for predicting no change", "least_change_taken_as_resolved": "7%"}, "dielectric constant κ": {"bar": "missed, with an error in a change of 37% (45% among films), against a bar of 15% and 90% for predicting no change", "least_change_taken_as_resolved": "57%"}, "Tauc gap": {"bar": "missed, with an error in a change of 23%, against a bar of 9% and 39% for predicting no change", "least_change_taken_as_resolved": "26%"}, "mean bond length": {"bar": "missed, with an error in a change of 2.7% among films, against a bar of 2% and 22% for predicting no change", "least_change_taken_as_resolved": "4%"}, "mean coordination number": {"bar": "missed, with an error in a change of 13% (15% among films), against a bar of 10% and 69% for predicting no change", "least_change_taken_as_resolved": "17%"}}}, "atoms_in_the_cell": {"Hf": 9, "La": 4, "O": 66, "Ti": 11, "Zr": 10}, "density_g_per_cm3": 6.078, "youngs_modulus_gpa": 97.553, "mean_coordination": 6.265, "mean_bond_length_angstrom": 2.119, "formation_energy_ev_per_atom": -3.561, "bulk_modulus_gpa": 88.945, "shear_modulus_gpa": 37.03, "failures": [], "structure_from_the_learned_potential": {"cubic_cell_side_angstrom": 10.877, "positions_angstrom": {"Hf": [[7.08, 7.397, 5.295], [2.883, 2.201, 3.135], [7.748, 8.429, 8.866], [6.899, 5.397, 2.857], [2.353, 8.663, 0.978], [3.613, 5.034, 0.845], [5.637, 2.561, 1.167], [6.992, 3.097, 8.546], [0.398, 1.63, 1.063]], "La": [[9.285, 5.295, 7.167], [1.752, 5.508, 5.747], [10.7, 5.334, 1.458], [3.135, 1.558, 6.635]], "O": [[8.323, 6.887, 3.694], [3.436, 8.141, 8.933], [1.693, 9.081, 2.787], [2.578, 0.633, 4.454], [5.172, 0.711, 0.444], [10.5, 7.396, 5.796], [9.116, 10.565, 6.069], [3.127, 9.683, 6.527], [10.084, 1.154, 2.796], [5.859, 4.981, 7.869], [9.28, 9.345, 3.596], [6.157, 7.142, 9.562], [5.166, 2.351, 8.379], [0.474, 9.828, 5.013], [4.008, 3.604, 2.228], [10.595, 4.377, 5.476], [3.021, 6.688, 1.842], [1.975, 3.168, 4.774], [1.44, 1.797, 10.169], [3.438, 5.851, 7.479], [5.238, 0.405, 5.947], [3.87, 5.61, 4.582], [9.255, 9.651, 8.461], [1.227, 7.406, 10.86], [8.725, 7.024, 9.805], [10.449, 2.836, 7.912], [1.06, 8.17, 8.111], [5.849, 7.114, 3.501], [4.258, 9.35, 4.193], [2.359, 3.268, 8.122], [7.113, 7.836, 1.069], [5.227, 7.291, 6.313], [3.472, 0.278, 8.611], [8.313, 4.578, 9.087], [4.348, 8.889, 1.166], [8.3, 5.435, 1.401], [1.065, 3.08, 2.457], [7.688, 1.587, 1.123], [2.215, 7.739, 4.824], [2.352, 1.005, 1.563], [3.935, 3.092, 10.664], [9.968, 0.257, 0.203], [9.425, 3.673, 3.202], [10.055, 7.71, 1.873], [6.862, 9.893, 2.458], [6.72, 5.279, 5.102], [10.385, 3.225, 0.211], [7.996, 2.902, 6.775], [5.633, 5.43, 1.255], [4.336, 3.587, 6.233], [0.653, 6.014, 3.479], [6.524, 3.596, 10.514], [3.962, 5.793, 9.855], [7.875, 1.088, 4.128], [10.465, 1.676, 5.336], [5.787, 9.059, 7.977], [7.251, 9.915, 10.377], [6.801, 3.358, 2.752], [0.897, 10.696, 7.626], [0.557, 5.402, 8.255], [2.127, 10.044, 10.406], [1.733, 4.867, 10.687], [8.054, 7.437, 7.045], [6.63, 9.314, 5.237], [4.891, 1.382, 3.068], [8.162, 1.445, 8.975]], "Ti": [[4.822, 7.137, 8.313], [8.424, 8.197, 2.357], [5.06, 5.161, 6.003], [9.842, 0.04, 4.4], [2.209, 9.751, 8.485], [0.101, 3.114, 4.293], [8.383, 2.258, 2.796], [2.476, 9.723, 4.725], [5.075, 9.497, 6.386], [6.065, 9.387, 0.937], [8.335, 0.546, 10.58]], "Zr": [[1.912, 6.58, 9.213], [9.303, 1.492, 7.129], [7.323, 5.689, 10.531], [3.332, 0.996, 10.475], [0.691, 3.5, 9.374], [4.107, 4.033, 8.64], [6.047, 0.141, 4.053], [0.171, 7.885, 3.856], [3.885, 7.337, 3.564], [10.504, 9.123, 6.986]]}}, "structure_relaxed_by_dft": {"cubic_cell_side_angstrom": 10.836, "positions_angstrom": {"Hf": [[7.078, 7.459, 5.281], [2.909, 2.164, 3.074], [7.655, 8.517, 8.833], [6.9, 5.457, 2.839], [2.279, 8.634, 0.97], [3.622, 5.035, 0.817], [5.627, 2.557, 1.154], [7.039, 3.032, 8.527], [0.42, 1.604, 1.045]], "La": [[9.203, 5.155, 6.981], [1.795, 5.419, 5.671], [10.709, 5.257, 1.46], [2.951, 1.593, 6.562]], "O": [[8.348, 6.953, 3.682], [3.341, 8.127, 8.871], [1.627, 9.067, 2.776], [2.494, 0.591, 4.368], [5.146, 0.679, 0.441], [10.472, 7.191, 5.738], [9.001, 10.442, 5.965], [2.991, 9.643, 6.508], [10.101, 1.272, 2.869], [5.938, 4.881, 7.827], [9.301, 9.387, 3.422], [6.133, 7.141, 9.483], [5.191, 2.284, 8.426], [0.416, 9.651, 5.073], [4.014, 3.608, 2.205], [10.61, 4.229, 5.458], [2.943, 6.657, 1.806], [2.009, 3.119, 4.72], [1.43, 1.797, 10.109], [3.472, 5.839, 7.414], [5.098, 0.471, 5.942], [3.984, 5.615, 4.529], [9.085, 9.874, 8.386], [1.178, 7.397, 10.766], [8.664, 7.116, 9.745], [10.473, 2.708, 7.852], [0.944, 8.133, 8.058], [5.883, 7.174, 3.531], [4.208, 9.307, 4.247], [2.368, 3.283, 8.111], [7.058, 7.854, 1.097], [5.308, 7.227, 6.368], [3.34, 0.285, 8.5], [8.353, 4.57, 9.017], [4.28, 8.814, 1.32], [8.285, 5.475, 1.38], [1.091, 3.051, 2.418], [7.652, 1.59, 1.18], [2.226, 7.653, 4.74], [2.383, 0.983, 1.504], [3.94, 3.092, 10.628], [9.963, 0.142, 0.376], [9.409, 3.725, 3.22], [10.104, 7.613, 1.834], [6.763, 9.934, 2.486], [6.817, 5.321, 5.119], [10.314, 3.17, 0.2], [8.036, 2.595, 6.834], [5.606, 5.493, 1.26], [4.301, 3.59, 6.252], [0.685, 5.918, 3.472], [6.525, 3.623, 10.493], [3.96, 5.783, 9.78], [7.873, 1.139, 4.122], [10.557, 1.536, 5.398], [5.715, 9.099, 7.958], [7.198, 9.889, 10.393], [6.768, 3.416, 2.739], [0.673, 10.664, 7.631], [0.521, 5.363, 8.163], [2.111, 10.011, 10.345], [1.721, 4.862, 10.619], [8.238, 7.663, 6.967], [6.537, 9.354, 5.264], [4.888, 1.392, 3.044], [8.256, 1.492, 9.159]], "Ti": [[4.748, 7.142, 8.296], [8.479, 8.178, 2.26], [5.103, 5.144, 5.983], [9.815, 0.06, 4.391], [2.04, 9.743, 8.424], [0.122, 2.963, 4.26], [8.342, 2.34, 2.805], [2.391, 9.649, 4.698], [4.955, 9.545, 6.383], [5.972, 9.406, 1.001], [8.338, 0.497, 10.668]], "Zr": [[1.862, 6.533, 9.145], [9.384, 1.164, 7.348], [7.328, 5.705, 10.446], [3.334, 1.019, 10.363], [0.64, 3.492, 9.306], [4.157, 3.99, 8.585], [6.059, 0.217, 4.105], [0.163, 7.783, 3.821], [3.906, 7.355, 3.482], [10.282, 8.911, 6.906]]}}, "run_times": ["melt and quench on the learned potential PET-MAD-S 1.6 (with VASP's single points, to correct its pressure), 6 runs (97 to 102 atoms): 6,197 to 8,776 s each on 4 vCPUs (AMD EPYC, Intel Xeon).", "r²SCAN+rVV10 relaxation in VASP, 6 runs (97 to 102 atoms): 475 to 2,487 s each on 16 vCPUs (AMD EPYC, Intel Xeon).", "r²SCAN response to a field in VASP, 4 runs (97 to 102 atoms): 2,515 to 4,021 s each on 16 vCPUs (AMD EPYC, Intel Xeon).", "r²SCAN+rVV10 force constants in VASP, 4 runs (97 to 102 atoms): 973 to 1,687 s each on 16 vCPUs (AMD EPYC).", "r²SCAN+rVV10 elastic constants in VASP, 6 runs (97 to 102 atoms): 878 to 4,073 s each on 16 vCPUs (AMD EPYC, Intel Xeon).", "HSE06 levels in VASP, 4 runs (97 to 102 atoms): 390 to 550 s each on 16 vCPUs (AMD EPYC, Intel Xeon).", "r²SCAN optical spectrum in VASP, 4 runs (97 to 102 atoms): 934 to 1,312 s each on 16 vCPUs (AMD EPYC, Intel Xeon)."]}